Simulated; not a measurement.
{"formula": "Na2HfTe3", "space_group": "C2/m", "property": "band gap", "method": {"name": "HSE06, without phonons or spin–orbit coupling, but for the values that name the coupling", "program": "dft", "known_error": "In our tests on 150 semiconductors to which it gave 1 to 4 eV, HSE06 missed the measured gap by 0.3 eV on average, and was up to about 1 eV too narrow in ionic ones."}, "notes": ["The change that spin–orbit coupling makes to the gap is from HSE06 made self-consistent with it.", "In our tests on 16 gaps under 4 eV, HSE06 with the coupling was 0.2 eV narrower than measured on average, and it can be 1 eV narrower in an ionic crystal.", "Coordinates of k are in the reciprocal axes of the conventional cell."], "values": {"band_gap_eV": 1.55, "gap_type": "indirect", "valence_top_at": "Γ", "conduction_bottom_at": "zone-boundary point k = (0, 1, 0)", "least_direct_gap_eV": 1.76, "least_direct_gap_at": "zone-boundary point k = (0, 1, 0)", "band_gap_with_spin_orbit_eV": 1.24, "least_direct_gap_with_spin_orbit_eV": 1.67}, "structure": {"cell": {"a": 7.418, "b": 12.875, "c": 7.749, "beta": 108.75}, "sites": [["Na", "2a", 0, 0, 0], ["Na", "2d", 0, 0.5, 0.5], ["Na", "4g", 0, 0.3451, 0], ["Hf", "4h", 0, 0.1696, 0.5], ["Te", "4i", 0.2157, 0, 0.7223], ["Te", "8j", 0.2434, 0.1798, 0.2722]], "relaxed_in": "r²SCAN+rVV10", "starting_structure": "a calculated one, made by putting other elements into a structure from the Materials Project or the Crystallography Open Database and relaxing it with the learned potential PET-OMat"}, "ground_state": {"method": "r²SCAN+rVV10", "program": "dft", "energy_above_hull_meV_per_atom": 0, "band_gap_eV": 1.2, "band_gap_with_spin_orbit_eV": 0.93, "magnetic_order": "none"}, "run_times": {"this_property": ["HSE06 single point with band energies, 2 runs (12 atoms): 23 s (18 k-points, bands at 1 k-point) and 34 s (45 k-points, bands at 8 k-points) on 16 vCPUs.", "HSE06+SOC single point with band energies (12 atoms, 18 k-points, bands at 1 k-point): 63 s on 32 vCPUs (Intel Xeon).", "Together these used 49 vCPU-minutes."]}}